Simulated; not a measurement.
{"formula": "SrPb2As2", "space_group": "R-3m", "property": "one free layer's structure and bands, and the energy to peel it off the crystal", "method": {"name": "r²SCAN+rVV10, with HSE06 for the gap that is marked so", "program": "dft", "known_error": "In our tests its exfoliation energies lay within the wide scatter of measurements for three crystals and 35% under the one measurement for a fourth, the gaps of 11 monolayers were on average a fifth narrower than tunnelling spectra give on a substrate (which itself narrows them), and the ionisation energies of three dichalcogenides were within 0.15 eV of the usual values on a substrate, so that with the narrow gaps their affinities came out 0.4 to 0.6 eV too large, while wide-gap BN's ionisation energy was 1.5 eV too small. Those tests were all without HSE06."}, "notes": ["Energies are for each Å² that the layer has in the crystal.", "The layer's other figures leave out spin–orbit coupling.", "The layer was relaxed with about 14 Å of vacuum between its images, keeping its symmetry, and wasn't tested for distortions or unstable vibrations. Its cell is converged to about 0.3% by its stress, with any steps made between relaxations in fixed cells.", "The space group and the ground state are the bulk crystal's, as are the sizes of the errors in the later notes, though their warnings about the method hold for the layer too.", "The remaining notes are on the crystal's structure and ground state.", "The ground state's two gaps alone don't show whether spin–orbit coupling has inverted the bands."], "caution": "Some of these results are doubtful; see the notes after them.", "values": {"exfoliation_energy_meV_per_Å2": 28.0, "exfoliation_energy_meV_per_atom": 89, "layer_band_gap_eV": 1.07, "layer_gap_is_direct": true, "layer_valence_top_at": "Γ", "layer_conduction_bottom_at": "Γ", "layer_band_gap_hse06_eV": 1.23, "layer_band_gap_with_spin_orbit_eV": 0.79, "layer_ionisation_energy_eV": 3.95, "layer_electron_affinity_eV": 2.88, "layer_magnetic_order": "none", "layer_thickness_between_outermost_nuclei_Å": 6.84, "layer_strain_when_freed_percent": -1.7, "layer_spacing_in_the_crystal_Å": 9.38, "shortest_contact_between_layers_Å": 3.65}, "structure": {"free_layer": {"layer_group_in_its_standard_setting": "p-3m1", "cell": {"a": 4.221, "b": 4.221, "gamma": 120.0}, "columns": ["element", "x", "y", "height_Å"], "atoms": [["Sr", 0.0, 0.0, 0.0], ["Pb", 0.3333, 0.6667, -3.422], ["Pb", 0.6667, 0.3333, 3.422], ["As", 0.6667, 0.3333, -1.948], ["As", 0.3333, 0.6667, 1.948]], "relaxed_in": "r²SCAN+rVV10"}, "bulk_crystal": {"cell": {"a": 4.295, "c": 28.141}, "sites": [["Sr", "3a", 0, 0, 0], ["Pb", "6c", 0, 0, 0.2143], ["As", "6c", 0, 0, 0.4016]], "relaxed_in": "r²SCAN+rVV10", "starting_structure": "a calculated one from the Alexandria database"}}, "ground_state": {"method": "r²SCAN+rVV10", "program": "dft", "energy_above_hull_meV_per_atom": 0, "magnetic_order": "none"}, "notes_on_the_results": {"notes": ["Where the edges lie is less sure than the gap, since other valleys may come close.", "In HSE06, by the DFT code, at the same positions and without spin–orbit coupling, the layer's gap is 1.23 eV, direct or nearly so. The crystal's gap in HSE06 is 0.07 eV.", "In the DFT code's r²SCAN+rVV10, the layer's gap is 0.79 eV with spin–orbit coupling and 1.06 eV without.", "The shortest contact between the crystal's layers is Pb–Pb, which may be partly a chemical bond, unlike those in the van der Waals crystals of our tests.", "The remaining notes are on the crystal's structure and ground state.", "The ground state's bands, in r²SCAN+rVV10, touch or overlap only slightly, and that functional can close a real gap."]}, "run_times": {"this_property": ["r²SCAN+rVV10 single point, 7 runs (5 atoms): from 9 s (169 k-points, cell with vacuum) to 35 s (1,183 k-points) on 4 vCPUs, summing to 2.1 min.", "r²SCAN+rVV10 single point (5 atoms, 1,183 k-points): 16 s on 16 vCPUs (AMD EPYC).", "r²SCAN+rVV10 relaxation in a fixed cell, 3 runs (5 atoms, 169 k-points, cell with vacuum, 5 steps): 7 to 20 s each on 16 vCPUs, summing to 36 s.", "r²SCAN+rVV10 single point with band energies, 4 runs (5 atoms, 36 k-points, cell with vacuum): from 8 s (bands at 5 k-points) to 14 s (bands at 32 k-points) on 4 vCPUs (Intel Xeon), summing to 44 s.", "HSE06 single point with band energies, 4 runs (5 atoms): from 17 s (100 k-points, bands at 2 k-points) to 25 s (100 k-points, bands at 3 k-points) on 16 vCPUs (AMD EPYC), summing to 83 s.", "r²SCAN+rVV10+SOC single point with band energies (5 atoms, 25 k-points, bands at 9 k-points, cell with vacuum): 18 s on 4 vCPUs (Intel Xeon).", "r²SCAN+rVV10+SOC single point with band energies (5 atoms, 25 k-points, with a search for the band edges over many further k-points, cell with vacuum): 7 s on 16 vCPUs (AMD EPYC).", "Together these used 51 vCPU-minutes."]}}